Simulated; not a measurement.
{"step": "SiF* + H* → HF* + Si*", "face": "W(110)", "about": "Part of a network of reactions for the thermal atomic layer deposition of W on itself. The slab was cut from the crystal at rev-vdW-DF2's lattice (a = 3.172 Å), and is 6.7 Å thick, with its lowest 50% of atoms held. In rev-vdW-DF2's tests of this slab with Cl, CO and an adatom, a finer k-mesh than the energies' moved an energy of adsorption by up to 0.04 eV (2.1%), a wider cell (where the site was the same) by 0.010 eV (0.5%), and more held layers by 0.02 eV (0.8%), where the percentages are of those energies' mean size.", "method": "Plane-wave PAW DFT in our DFT code. rev-vdW-DF2 made the structures and vibrations, from starts that learned potentials proposed, and r²SCAN+rVV10, optB88-vdW and RPBE are single points on those structures. optB88-vdW is close kin to rev-vdW-DF2, so their agreement shows little, and RPBE has no dispersion, so it binds large fragments too weakly. A star marks what is adsorbed. Each fragment is alone in its cell on a clean face, where a film that grows is crowded and rough. Energies are electronic, with no zero-point energy unless they say so. The slab is W64, with its lowest 32 atoms held, in a cell of 1.14 nm² by 25 Å, with a dipole correction. Its k-mesh is 3×3 for structures and 3×3 for energies, which are extrapolated from a Gaussian smearing of 0.2 eV. Each energy had a search for lower electronic states. rev-vdW-DF2's also tested for a magnet, and the other methods have spin only where it found one. Wavenumbers are with the slab held still, so by the reduced mass the stretch of a bond to one of its atoms is too low, by up to about half where that atom is much the lighter. Reactants and products are each at their lowest found, and apart, from runs that aren't among those timed here. Atoms count as bonded within 1.22 times the sum of their covalent radii plus 0.1 Å, and hollows of different stacking aren't told apart.", "search": "The learned potential PET-MAD began 36 scans and 80 guesses with the bonds half made, and refined the lowest, which it also tried at 24 other places. Another learned potential climbed from 32 copies of the lowest tops. DFT tried 4 of the lowest paths, and a lower one may exist. Moves between sites and conformers are taken to be faster than the step. One calculator jumped between all these structures, which is the likely cause of any warning on its trajectory's energy.", "known_errors": ["Against 15 barriers of small molecules on Ru, Rh, Ir and NiAl, derived from measurements (three are those of functionals that match molecular beams, one of them RPBE), the mean absolute error was 0.41 eV (46% of the mean size) in rev-vdW-DF2, 0.50 (55%) in r²SCAN+rVV10, 0.35 (39%) in optB88-vdW and 0.16 (18%) in RPBE. On average rev-vdW-DF2 put the 7 from the gas 0.56 eV (77%) too low, the 5 splittings on the surface 0.29 eV (31%) too low and the 3 recombinations 0.28 eV (22%) too high. In rev-vdW-DF2, 29 differences between them of over 0.2 eV (0.87 on average) were 58% off, and 86% had the right sign. So rev-vdW-DF2 missed our pass mark (0.2 eV and 25%, with differences under 50% off and 85% right in sign). RPBE met it. Trends between faces are barely tested. No measured case had a halogen, a precursor or a large ligand, or was on Mo or a silicide.", "A random 162 steps were searched again on PET-MAD alone, about three times as hard and from another seed. In rev-vdW-DF2 its top was over 0.1 eV lower (about 14% of a typical barrier) in 24, and that much higher in 11. Only 10 of the lower ones were converged saddles that lead to the products, and those were at most 0.5 eV lower.", "As a test of the program alone, VASP made r²SCAN+rVV10 single points on the same structures for 1099 steps of smaller fragments without spin. Its barriers differed from our DFT code's by a mean 0.004 eV (0.6% of their mean size), and by at most 0.03."], "outcome": "The top is a saddle that was converged on DFT's forces, with a negative curvature along its mode. DFT relaxations from its two sides gave the structures before and after it. Those could stop at 0.05 eV/Å, so either may be a shelf and no true minimum.", "top_above_the_reactants_eV": {"rev-vdW-DF2": 2.57, "r²SCAN+rVV10": 2.86, "optB88-vdW": 2.63, "RPBE": 2.63, "range": "0.29 eV, 11% of their mean size (0.29 eV without RPBE)"}, "reaction_energy_eV": {"rev-vdW-DF2": 1.92, "r²SCAN+rVV10": 2.12, "optB88-vdW": 1.94, "RPBE": 1.97, "range": "0.20 eV, 10% of their mean size (0.20 eV without RPBE)", "signs": "agree"}, "rates": {"about": "By transition-state theory, at kT/h over the highest in free energy of the top and the two sides, with no tunnelling, diffusion or count of equivalent paths. Where two fragments meet, a constant is per site, and is to be multiplied by both coverages. The adsorbate's atoms vibrate harmonically on a rigid slab, with imaginary modes and those under 50 cm⁻¹ raised to that, which understates the entropy of what is loosely bound.", "°C": [200, 300, 400], "forward": {"rev-vdW-DF2_zero_point_change_to_the_top_eV": -0.1, "rev-vdW-DF2_prefactor_over_the_top_at_300_°C_per_s": "2.1e+13", "log10_rate_constant_per_s": {"rev-vdW-DF2": [-13.1, -8.4, -5.1], "r²SCAN+rVV10": [-16.2, -10.9, -7.3], "optB88-vdW": [-13.7, -8.9, -5.6], "RPBE": [-13.7, -8.9, -5.5], "range": [3.1, 2.5, 2.2], "range_without_RPBE": [3.1, 2.5, 2.2]}}, "backward": {"rev-vdW-DF2_zero_point_change_to_the_top_eV": -0.12, "rev-vdW-DF2_prefactor_over_the_top_at_300_°C_per_s": "1.5e+12", "log10_rate_constant_per_s": {"rev-vdW-DF2": [6.6, 7.5, 8.2], "r²SCAN+rVV10": [5.6, 6.7, 7.5], "optB88-vdW": [6.1, 7.2, 7.9], "RPBE": [6.5, 7.5, 8.2], "range": [1.0, 0.8, 0.7], "range_without_RPBE": [1.0, 0.8, 0.7]}}}, "in_rev-vdW-DF2": {"apart": {"SiF*": "Si to 4 W", "H*": "H to 3 W", "HF*": "F to 1 W", "Si*": "Si to 4 W"}, "along_the_path": {"before": {"eV_against_the_top_on_the_structures_mesh": -2.32, "parting_F1–Si2_Å": 1.61, "forming_F1–H3_Å": 3.31, "bonded": "Si to 4 W; H to 2 W"}, "top": {"eV_against_the_top_on_the_structures_mesh": 0.0, "parting_F1–Si2_Å": 2.0, "forming_F1–H3_Å": 1.16, "bonded": "Si to 4 W"}, "after": {"eV_against_the_top_on_the_structures_mesh": -0.55, "parting_F1–Si2_Å": 3.81, "forming_F1–H3_Å": 0.95, "bonded": "Si to 4 W"}}, "at_the_top": {"bonds_to_the_slab_Å": {"Si2–W(s)": [2.44, 2.48, 2.74, 2.9]}, "own_bonds_Å": {"F1–Si2": 2.0, "F1–H3": 1.16}, "bader_charge_e": -0.3, "bader_charges_e": {"F1": -0.76, "Si2": 0.14, "H3": 0.32}, "work_function_eV": {"clean": 5.02, "with_it": 5.1}, "d_band_centre_of_the_bonded_atoms_when_clean_eV": 0.0, "largest_move_of_a_slab_atom_Å": 0.09, "wavenumbers_cm-1": "983i 67 106 160 260 292 485 542 982", "structure_Å": "F1 0.00 0.00 2.96; Si2 0.38 -1.59 1.80; H3 0.11 0.53 1.93; W(s) -0.65 -2.87 0.00; W(s) -1.50 -0.24 0.05; W(s) 2.15 -2.79 0.08; W(s) 1.27 -0.15 -0.01"}}, "run_times": ["a search for a fragment's poses with the learned potential PET-MAD (66 atoms): 142 s on 16 vCPUs (Intel Xeon).", "a search for a step's saddles with the learned potential PET-MAD (67 atoms): 2,447 s on 16 vCPUs (Intel Xeon).", "rev-vdW-DF2 search for a saddle and its ends in our DFT code, with the learned potential PET-MAD choosing the steps, 2 runs (67 atoms): 1,251 to 10,025 s each on 16 vCPUs (AMD EPYC, Intel Xeon).", "rev-vdW-DF2 relaxation of a slab in our DFT code (64 atoms): 78 s on 16 vCPUs (Intel Xeon).", "rev-vdW-DF2 single point on a slab in our DFT code, with a search for lower electronic states, 3 runs (64 to 67 atoms): 122 to 322 s each on 16 vCPUs (AMD EPYC, Intel Xeon).", "r²SCAN+rVV10 single point on a slab in our DFT code, with a search for lower electronic states, 2 runs (64 to 67 atoms): 151 to 152 s each on 16 vCPUs (AMD EPYC).", "optB88-vdW single point on a slab in our DFT code, with a search for lower electronic states, 2 runs (64 to 67 atoms): 45 to 132 s each on 16 vCPUs (AMD EPYC, Intel Xeon).", "RPBE single point on a slab in our DFT code, with a search for lower electronic states, 2 runs (64 to 67 atoms): 29 to 91 s each on 16 vCPUs (AMD EPYC).", "searches for saddles and their ends with a learned potential, and not DFT (67 atoms): 21 s on one shared H100.", "rev-vdW-DF2 force constants of an adsorbate by finite differences in our DFT code (67 atoms): 656 s on 16 vCPUs (AMD EPYC)."]}